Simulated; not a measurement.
{"defect": "one of the stack's own C–C bonds", "passivant": "NH", "place": "1.1 Å into the 4H-SiC from interface 1, the Si face, (0001), of 4H-SiC under SiO₂", "stack": "SiO₂ on the polar faces of 4H-SiC (model 4)", "series": ["the passivants of one bond (at C155–C169, one of the stack's own C–C bonds) in a stack of SiO₂ on the polar faces of 4H-SiC (model 4), by the passivant"], "model": "The clean cell has 280 atoms and is 11.1 × 11.1 Å in the plane. It repeats 15 Å of 4H-SiC and 11 Å of amorphous SiO₂, with no vacuum. In the plane the 4H-SiC has r²SCAN's lattice constant (a = 3.078 Å). The film is one small, fully bonded network of about 2.3 g/cm³, which stands in for the glass. Interface 1 has 11 Si–O bonds to the film, with one C adatom on a hollow between three Si (the H3 site) and one C atom on a Si site of the top plane. Interface 2 has six C–Si and three C–O bonds to the film. The cell is one of 48 networks that were annealed by switching bonds under a model of springs, with eight H atoms on chosen sorts of site. The learned potential PET-MAD relaxed the lowest, and r²SCAN chose among eight for a low energy, a clean gap, a small field in the channel and a usual density. The cell was aged until 47 anneals and pushes with PET-MAD proposed nothing that r²SCAN put 0.01 eV lower. r²SCAN then relaxed its atoms and its period. A real interface has many local structures, and this is only one.", "method": "Plane-wave PAW DFT in our DFT code, with waves that fade out about a cutoff of 510 eV and end at 561, the one k-point (¼, ¼, ¼) and 0.01 eV of Gaussian smearing. The meta-GGA r²SCAN and the screened hybrid HSE06 each relaxed all the atoms, at a fixed lattice. The learned potential PET-MAD, which knows no charge, relaxed 44 starts of the bare defect and 104 with the passivant, and proposed their forms. Rough neutral single points, and then the relaxed states' orbitals, suggested which charges could be stable with the Fermi level between about -1.6 and 4.7 eV on HSE06's scale below. No charge past ±4 was tried, nor past ±2 in a cell that differs from the clean one only by an O atom or an added H. r²SCAN relaxed the likeliest forms, and any that were built by rule, with the charge +2, +1, 0, −1 or −2 when bare and +2, +1, 0, −1 or −2 with the passivant. In each charge that the bare defect or the passivated one held, it also relaxed any new form among the lowest two that another learned potential found from those forms and 32 or more distortions. For the bare and the passivated defect that search had two rounds, whose starts and forms are counted together, repeats included. The second had more and other distortions, and handed up to twice as many forms to r²SCAN. HSE06 relaxed the lowest of them, and further starts. Each charge's lowest state was then solved again with a free spin and a search for lower electronic states. A charge counts only if it stays at the defect, and its periodic images are removed by this study's own solution of Komsa and Pasquarello's model for layered dielectrics. The single points are only of the charges that HSE06 holds. So small a cell can't show a shallow level. A layer's band edges are calculated apart, in the same functional on a k-mesh, and lined up by the potential at its inner atoms. They are the bulk material's, and lack a thin layer's confinement, though a monolayer's are those of the lone sheet. A crystal's have r²SCAN's shift from spin–orbit coupling, which nothing else has, and a glass's lie in the tails of its bands. No energy has vibrations or temperature.", "known_errors": "Against 10 measured activation energies of H₂'s reaction with dangling bonds and of the H's loss, with zero-point terms, HSE06 was 0.35 eV off on average (16% of their size). That missed our marks, but beat predicting no change between like cases. The others' mean misses were: HISS 0.36 eV (17%), r²SCAN 0.39 eV (18%). At the Si and Ge of a channel, its barriers counted from H₂ in the gas were on average 0.33 eV too low (21%), and its energies to free an H atom 0.48 eV too high (18%). Some of the measured barriers count from H₂ dissolved in the oxide, which could move that first error by 0.1 eV (6%) either way. Those are all in Si, SiGe, SiC or SiO₂, and no other material's, passivant's or step's energy was checked. r²SCAN's anharmonic X–H stretches were on average 2.6% from 12 measured ones, some of them on free surfaces. That failed our check, as it did no better between like cases than predicting no change. Against 10 measured levels of dangling bonds at Si and SiC under SiO₂, HSE06 was 0.58 eV off on average (28% of the gap). That failed our check, as it did no better between like cases than predicting no change. On Si its +1/0 levels were on average 0.31 eV too low (28%), and its 0/−1 levels 0.13 eV too high (12%). On SiC those of a C adatom over a second-layer C, which may not be the measured centre, were 2.01 eV too high (62%). On the hollow site, which was tried afterwards, its +1/0 level was 0.43 eV too low (13%), and its 0/−1 level 0.92 eV too high (28%). Against 46 measured levels of main-group defects in bulk crystals, placed in the middle of such stacks' channels, HSE06 gave a value for 43, and was 0.13 eV off on average (7% of the gap). That missed our marks, but beat predicting no change between like cases. Against 24 measured levels of transition metals placed likewise, HSE06 was 0.18 eV off on average (13% of the gap). That passed our check. Against 9 measured levels in insulators, which are less surely assigned, HSE06 gave a value for 7, and was 0.54 eV off on average (8% of the insulator's calculated gap), mostly too low. That missed our marks, but beat predicting no change between like cases. Against 36 measured valence offsets at insulators, HSE06 was 0.73 eV off on average (36% of their size), mostly too low. That missed our marks, but beat predicting no change between like cases. HSE06's isotropic hyperfine couplings were a median of 22% from 9 measured ones. That missed our marks, but beat predicting no change between like cases. This stack's HSE06 barrier for holes from 4H-SiC into amorphous SiO₂, at its (0001) face, is 0.30 eV (11%) under the median of 4 laboratories' measurements, which span 1.1 eV. This stack's HSE06 barrier for electrons from the valence edge of 4H-SiC into amorphous SiO₂, at its (0001) face, is 1.05 eV (18%) under one laboratory's measurement. A 4×4 k-mesh moved r²SCAN's formation energies of seven defects by up to 0.03 eV (about 1%) in a stack on Si that is 12 Å wide, and a Si vacancy's by 0.18 eV (about 5%) in one of 11 Å. The search for forms had one round unless the method says two, and it can miss a lower one, above all in a glass. After one round, a harder search put some charge over 0.1 eV lower in r²SCAN in 18 of 70 random defects, by 0.55 eV on average (19% of those formation energies) and up to 1.3. After two, a third round did so in 8 of 50 others, by 0.47 eV on average (23% of those formation energies) and up to 1.0. A state with fewer than two unpaired electrons had our DFT code's light search for lower electronic states, and its standard one lowered none of 180 such states. In 139 defects, VASP's r²SCAN levels on the same structures differed by 0.02 eV on average (0.8% of the first layer's HSE06 gap). In 73 cases drawn at random, a wider search from another seed found a passivated form over 0.1 eV lower in r²SCAN for 21, by up to 3.44 eV (74% of its binding energy). In 69 cases, VASP's r²SCAN binding energy on the same structures differed by 0.03 eV on average (0.5%).", "notes": ["In each charge the search preferred forms in which each group stays whole. One with other bonds can be lower.", "In HSE06's charge +1 and 0 the named bond is still whole, and another has broken.", "At a level outside the gap of 4H-SiC, one of the two charges would in time give its carrier to those bands. It stays at the defect here, since this thin cell's gap is wider or its own atoms hold it.", "Bare: In HSE06's charge +2 and +1 one of the stack's own H atoms has left its bond (C169–H183), which makes another defect. Its energy and levels include that reaction.", "With the passivant: In HSE06's charge +2, +1 and 0 one of the stack's own H atoms has left its bond (C169–H183), which makes another defect. Its energy and levels include that reaction.", "With the passivant: In charge +1 it lies 0.1 Å into the 4H-SiC from interface 1, the Si face, (0001), of 4H-SiC under SiO₂."], "conventions": "Edges, levels and orbitals count from each functional's own valence edge of 4H-SiC, where that layer comes nearest to the bare defect. A built-in field makes that edge vary with depth, which moves any energy that changes the charge. A binding energy is what it takes to remove the passivant, and a reaction energy is negative where passivation gives energy off. An energy at an edge or at mid-gap has the Fermi level there in 4H-SiC, and each defect in its lowest held charge. Atoms keep their numbers in the clean stack, added ones follow those, and z runs across the layers. Each near atom is at its periodic image nearest the defect, so a bond may cross the cell's edge. An IAO charge is an atom's charge in our DFT code's intrinsic atomic orbitals.", "band_edges_eV": {"HSE06": {"4H-SiC": {"valence": 0.0, "conduction": 3.13}, "amorphous SiO₂": {"valence": -2.52, "conduction": 4.95}}, "HISS": {"4H-SiC": {"valence": 0.0, "conduction": 3.67}, "amorphous SiO₂": {"valence": -2.87, "conduction": 5.67}}, "TASK": {"4H-SiC": {"valence": 0.0, "conduction": 2.96}, "amorphous SiO₂": {"valence": -2.3, "conduction": 6.19}}, "r²SCAN": {"4H-SiC": {"valence": 0.0, "conduction": 2.6}, "amorphous SiO₂": {"valence": -2.1, "conduction": 4.26}}, "G₀W₀ from HSE06, in the bulk crystal, on HSE06's scale, with no like correction to the defect's levels": {"known_error": "G₀W₀'s edges aren't shown to be better than the hybrids'. It has no vertex terms or vibrations, its gap of Si is 1.41 eV, or 26% over the 1.12 measured at room temperature, and a start from r²SCAN made seven crystals' gaps 6 to 15% narrower.", "4H-SiC": {"valence": -0.68, "conduction": 3.01}}}, "binding_energy_eV": {"against a free NH radical": {"with both in charge +2": {"HSE06": 3.69, "HISS": 3.79, "r²SCAN": 3.78}, "with both in charge +1": {"HSE06": 4.84, "HISS": 4.97, "r²SCAN": 5.09}, "with both in charge 0": {"HSE06": 3.37, "HISS": 3.35, "r²SCAN": 3.47}, "at the valence edge": {"HSE06": 3.76, "HISS": 3.79, "r²SCAN": 3.8}, "at mid-gap": {"HSE06": 3.37, "HISS": 3.35, "r²SCAN": 3.47}, "at the conduction edge": {"HSE06": 3.37, "HISS": 3.35, "r²SCAN": 3.47}}}, "reaction_energy_at_mid-gap_eV": {"exchanging atoms with N₂ molecules and H₂ molecules": {"HSE06": 0.1, "HISS": -0.04, "r²SCAN": -0.01}, "from NH₃, giving off H₂": {"HSE06": 1.21, "HISS": 1.18, "r²SCAN": 0.98}}, "effect on the gap of 4H-SiC": {"bare, it has a deep level in the gap; with the passivant, it has a deep level in the gap": ["HSE06", "HISS"], "bare, it is neutral across the gap; with the passivant, it has a deep level in the gap": ["TASK", "r²SCAN"]}, "lowest_held_charges_as_the_Fermi_level_rises_through_that_gap": {"bare": {"HSE06": ["+2", "0"], "HISS": ["+2", "0"], "TASK": ["0"], "r²SCAN": ["0"]}, "passivated": {"HSE06": ["+1", "0"], "HISS": ["+2", "+1", "0"], "TASK": ["+1", "0"], "r²SCAN": ["+1", "0"]}}, "charge_transition_levels_eV": {"bare": {"+2/+1, which are never the lowest together in HSE06": {"HSE06": 1.08, "HISS": 1.22, "TASK": 0.76, "r²SCAN": 0.67}, "+2/0": {"HSE06": 0.1, "HISS": 0.29, "TASK": -0.44, "r²SCAN": -0.31}, "+1/0, which are never the lowest together in HSE06": {"HSE06": -0.89, "HISS": -0.63, "TASK": -1.63, "r²SCAN": -1.29}, "0/−1, which are never the lowest together in HSE06": {"HSE06": 4.35, "HISS": 4.68, "TASK": 3.89, "r²SCAN": 3.75}, "0/−2": {"HSE06": 4.03, "HISS": 4.43, "TASK": 3.61}, "−1/−2, which are never the lowest together in HSE06": {"HSE06": 3.71, "HISS": 4.19, "TASK": 3.33}}, "passivated": {"+2/+1": {"HSE06": -0.06, "HISS": 0.04, "TASK": -0.96, "r²SCAN": -0.64}, "+1/0": {"HSE06": 0.58, "HISS": 0.99, "TASK": 0.3, "r²SCAN": 0.33}}}, "agreement_of_the_functionals": {"spread_of_the_binding_energy_at_mid-gap": "0.12 eV, or 4% of HSE06's binding energy", "all_give_the_reaction_with_the_elements_one_sign": false}, "bare_at_mid-gap_in_HSE06": [{"charge": "0", "net_spin_moment_mu_B": 0, "atoms": [{"atom": "C155", "bonds_angstrom": {"C169": 1.641, "Si173": 1.91, "Si140": 1.923, "Si172": 1.94}, "bond_angles_degrees": [103.2, 105.0, 106.6, 109.7, 115.0, 116.3], "iao_charge": -0.79, "iao_charge_in_the_clean_stack": -0.79}, {"atom": "C169", "bonds_angstrom": {"H183": 1.092, "C152": 1.638, "C153": 1.638, "C155": 1.641}, "bond_angles_degrees": [105.1, 105.3, 105.5, 113.0, 113.3, 113.6], "iao_charge": -0.1, "iao_charge_in_the_clean_stack": -0.1}], "distances_across_the_defect_angstrom": {"C155–C169": 1.64}, "largest_move_of_a_host_atom_angstrom": {"within 5 Å": 0.0, "beyond": 0.01}, "included_correction_for_periodic_images_eV": 0.0}], "passivated_in_HSE06": [{"charge": "+2", "net_spin_moment_mu_B": 0, "atoms": [{"atom": "N281", "bonds_angstrom": {"H183": 1.027, "H282": 1.032, "C169": 1.432, "C155": 1.56}, "bond_angles_degrees": [104.4, 104.5, 109.4, 111.8, 112.2, 114.7], "iao_charge": -0.24}, {"atom": "H282", "bonds_angstrom": {"N281": 1.032}, "iao_charge": 0.34}, {"atom": "C155", "bonds_angstrom": {"N281": 1.56, "Si173": 1.888, "Si172": 1.901, "Si140": 2.039}, "bond_angles_degrees": [100.8, 101.7, 103.9, 108.3, 116.8, 126.1], "iao_charge": -0.7, "iao_charge_in_the_clean_stack": -0.79}, {"atom": "C169", "bonds_angstrom": {"N281": 1.432, "C152": 1.449, "C153": 1.456}, "bond_angles_degrees": [112.8, 113.4, 133.6], "iao_charge": 0.3, "iao_charge_in_the_clean_stack": -0.1}, {"atom": "H183", "bonds_angstrom": {"N281": 1.027}, "iao_charge": 0.34, "iao_charge_in_the_clean_stack": 0.19}], "distances_across_the_defect_angstrom": {"C155–C169": 2.37}, "new_bonds_angstrom": {"C155–N281": 1.56, "C169–N281": 1.43, "H183–N281": 1.03, "N281–H282": 1.03}, "broken_bonds_angstrom": {"C155–C169": 2.37, "C169–H183": 2.05}, "largest_move_of_a_host_atom_angstrom": {"within 5 Å": 1.16, "beyond": 0.07}, "localised_orbitals": [{"eV": 1.06, "spin": "both", "filling": 0.0, "share_on_the_near_atoms": 0.83, "largest_shares": {"C169": 0.39, "C152": 0.08, "C153": 0.07}}], "included_correction_for_periodic_images_eV": 0.42}, {"charge": "+1", "net_spin_moment_mu_B": 1, "atoms": [{"atom": "N281", "bonds_angstrom": {"H183": 1.012, "H282": 1.013, "C169": 1.305}, "bond_angles_degrees": [118.3, 120.1, 121.3], "iao_charge": -0.4}, {"atom": "H282", "bonds_angstrom": {"N281": 1.013}, "iao_charge": 0.34}, {"atom": "C155", "bonds_angstrom": {"C169": 1.518, "Si140": 1.945, "Si173": 1.952, "Si172": 1.954}, "bond_angles_degrees": [99.9, 101.9, 107.2, 109.2, 116.3, 121.8], "iao_charge": -0.79, "iao_charge_in_the_clean_stack": -0.79}, {"atom": "C169", "bonds_angstrom": {"N281": 1.305, "C155": 1.518, "C152": 1.518}, "bond_angles_degrees": [115.4, 115.8, 127.1], "iao_charge": 0.28, "iao_charge_in_the_clean_stack": -0.1}, {"atom": "C153", "bonds_angstrom": {"Si170": 1.824, "Si167": 1.838, "Si138": 1.852}, "bond_angles_degrees": [113.5, 115.1, 117.2], "iao_charge": -0.88, "iao_charge_in_the_clean_stack": -0.8}, {"atom": "H183", "bonds_angstrom": {"N281": 1.012}, "iao_charge": 0.34, "iao_charge_in_the_clean_stack": 0.19}], "distances_across_the_defect_angstrom": {"C155–C169": 1.52}, "new_bonds_angstrom": {"C169–N281": 1.3, "H183–N281": 1.01, "N281–H282": 1.01}, "broken_bonds_angstrom": {"C153–C169": 2.73, "C169–H183": 2.01}, "largest_move_of_a_host_atom_angstrom": {"within 5 Å": 1.23, "beyond": 0.09}, "hirshfeld_spins": {"C153": 0.57}, "hyperfine_couplings_MHz": [{"atom": "C153", "isotope": "C-13", "isotropic": 87.6, "principal_values": [24.0, 24.1, 214.8]}, {"atom": "Si167", "isotope": "Si-29", "isotropic": 36.5, "principal_values": [33.8, 36.9, 38.6]}, {"atom": "Si170", "isotope": "Si-29", "isotropic": 34.7, "principal_values": [33.0, 34.6, 36.5]}, {"atom": "Si138", "isotope": "Si-29", "isotropic": 32.3, "principal_values": [30.4, 31.9, 34.6]}], "localised_orbitals": [{"eV": 1.56, "spin": "down", "filling": 0.0, "share_on_the_near_atoms": 0.65, "largest_shares": {"C153": 0.5}}, {"eV": 2.96, "spin": "up", "filling": 0.0, "share_on_the_near_atoms": 0.81, "largest_shares": {"C169": 0.35, "N281": 0.13}}, {"eV": 3.03, "spin": "down", "filling": 0.0, "share_on_the_near_atoms": 0.74, "largest_shares": {"C169": 0.31, "N281": 0.11}}], "included_correction_for_periodic_images_eV": 0.12}, {"charge": "0", "net_spin_moment_mu_B": 0, "atoms": [{"atom": "N281", "bonds_angstrom": {"H282": 1.007, "H183": 1.007, "C169": 1.429}, "bond_angles_degrees": [110.1, 113.3, 114.0], "iao_charge": -0.62}, {"atom": "H282", "bonds_angstrom": {"N281": 1.007}, "iao_charge": 0.29}, {"atom": "C155", "bonds_angstrom": {"C169": 1.643, "Si140": 1.912, "Si173": 1.914, "Si172": 1.942}, "bond_angles_degrees": [103.5, 104.9, 107.9, 111.5, 112.9, 115.4], "iao_charge": -0.8, "iao_charge_in_the_clean_stack": -0.79}, {"atom": "C169", "bonds_angstrom": {"N281": 1.429, "C152": 1.638, "C155": 1.643, "C153": 1.694}, "bond_angles_degrees": [102.6, 103.5, 110.5, 111.0, 114.4, 114.5], "iao_charge": 0.2, "iao_charge_in_the_clean_stack": -0.1}, {"atom": "H183", "bonds_angstrom": {"N281": 1.007}, "iao_charge": 0.29, "iao_charge_in_the_clean_stack": 0.19}], "distances_across_the_defect_angstrom": {"C155–C169": 1.64}, "new_bonds_angstrom": {"C169–N281": 1.43, "H183–N281": 1.01, "N281–H282": 1.01}, "broken_bonds_angstrom": {"C169–H183": 2.06}, "largest_move_of_a_host_atom_angstrom": {"within 5 Å": 1.16, "beyond": 0.05}, "localised_orbitals": [{"eV": -0.51, "spin": "both", "filling": 1.0, "share_on_the_near_atoms": 0.35, "largest_shares": {"N281": 0.17, "C153": 0.03}}], "included_correction_for_periodic_images_eV": 0.0, "near_atoms_angstrom": {"N281": [-0.38, -0.39, 0.71], "C169": [-0.53, -0.26, -0.7], "H282": [-0.05, 0.44, 1.16], "C155": [0.97, 0.21, -1.17], "H183": [-1.21, -0.73, 1.18], "C153": [-1.71, 0.86, -1.18], "C152": [-0.95, -1.77, -1.18], "Si173": [1.47, 1.98, -0.64], "Si172": [2.38, -0.93, -0.49], "O233": [1.31, 2.11, 0.99], "O234": [2.63, -0.86, 1.13], "Si177": [0.26, -3.14, -0.54], "O241": [-1.53, 2.65, 0.99], "Si140": [1.12, 0.26, -3.08], "O280": [1.25, 0.12, 3.11], "O246": [0.29, -3.34, 1.09], "Si166": [-2.69, -2.37, -0.66], "Si138": [-1.83, 0.98, -3.09], "Si137": [-0.99, -1.92, -3.09], "O249": [-1.12, 1.32, 3.37], "C124": [-0.56, -0.22, -3.75], "Si205": [-1.44, 2.71, 2.6], "Si190": [0.15, 0.66, 4.16]}}], "hydrogen's_vibrations_in_r²SCAN": {"charge": "0", "stretches_with_only_that_bond's_atoms_moving_per_cm": [{"bond": "N281–H282", "length_angstrom": 1.009, "with_H": {"harmonic": 3570, "anharmonic_fundamental": 3423}, "with_D": {"harmonic": 2608, "anharmonic_fundamental": 2529}}]}, "higher_forms_with_the_passivant": {"charge +2": {"r²SCAN": [{"eV_higher": 0.04, "net_spin_moment_mu_B": 0, "new_bonds_angstrom": {"C152–N281": 1.58, "C169–N281": 1.44, "H183–N281": 1.03, "N281–H282": 1.03}, "broken_bonds_angstrom": {"C152–C169": 2.38, "C169–H183": 2.06}}, {"eV_higher": 0.35, "net_spin_moment_mu_B": 0, "new_bonds_angstrom": {"C155–N281": 1.35, "Si172–N281": 1.91, "Si173–N281": 1.98, "N281–H282": 1.03}, "broken_bonds_angstrom": {"C155–Si172": 2.71, "C155–Si173": 2.6}}, {"eV_higher": 0.39, "net_spin_moment_mu_B": 0, "new_bonds_angstrom": {"C155–N281": 1.38, "C169–N281": 1.42, "N281–H282": 1.02}, "broken_bonds_angstrom": {"C155–C169": 2.51}}]}, "charge +1": {"r²SCAN": [{"eV_higher": 0.12, "net_spin_moment_mu_B": 1, "new_bonds_angstrom": {"C169–N281": 1.32, "H183–N281": 1.01, "N281–H282": 1.01}, "broken_bonds_angstrom": {"C155–C169": 2.66, "C169–H183": 2.03}}, {"eV_higher": 0.15, "net_spin_moment_mu_B": 1, "new_bonds_angstrom": {"C169–N281": 1.31, "H183–N281": 1.01, "N281–H282": 1.01}, "broken_bonds_angstrom": {"C152–C169": 2.65, "C169–H183": 2.02}}, {"eV_higher": 0.54, "net_spin_moment_mu_B": 1, "new_bonds_angstrom": {"C155–N281": 1.43, "Si172–N281": 1.84, "Si173–N281": 1.86, "N281–H282": 1.03}, "broken_bonds_angstrom": {"C155–Si172": 2.66, "C155–Si173": 2.54}}, {"eV_higher": 0.61, "net_spin_moment_mu_B": 1, "new_bonds_angstrom": {"C155–N281": 1.4, "C169–N281": 1.42, "N281–H282": 1.02}, "broken_bonds_angstrom": {"C155–C169": 2.52}}]}, "charge 0": {"r²SCAN": [{"eV_higher": 0.09, "net_spin_moment_mu_B": 0, "new_bonds_angstrom": {"C169–N281": 1.44, "H183–N281": 1.01, "N281–H282": 1.01}, "broken_bonds_angstrom": {"C169–H183": 2.05}}, {"eV_higher": 0.18, "net_spin_moment_mu_B": 0, "new_bonds_angstrom": {"C169–N281": 1.43, "H183–N281": 1.01, "N281–H282": 1.01}, "broken_bonds_angstrom": {"C169–H183": 2.05}}, {"eV_higher": 0.53, "net_spin_moment_mu_B": 0, "new_bonds_angstrom": {"C155–N281": 1.48, "C169–N281": 1.42, "N281–H282": 1.01}, "broken_bonds_angstrom": {"C155–C169": 2.52}}, {"eV_higher": 0.84, "net_spin_moment_mu_B": 0, "new_bonds_angstrom": {"C155–N281": 1.45, "Si172–N281": 1.66, "N281–H282": 1.01}, "broken_bonds_angstrom": {"C155–Si172": 2.79}}]}}, "charges_tried_and_not_held_with_the_passivant": {"r²SCAN": {"−1": "an electron lay in the stack's own empty states, wholly or in part", "−2": "an electron lay in the stack's own empty states, wholly or in part"}}, "run_times": ["r²SCAN relaxation in our DFT code, 48 runs (280 to 282 atoms): 35 to 951 s each on 16 vCPUs (AMD EPYC, AMD EPYC 9755, Intel Xeon).", "search of the defect's forms with the learned potential PET-MAD, 4 runs (280 to 282 atoms): 317 to 1,444 s each on 16 vCPUs (AMD EPYC).", "r²SCAN single point with a search for lower states in our DFT code, 10 runs (280 to 282 atoms): 101 to 1,123 s each on 16 vCPUs (AMD EPYC, Intel Xeon, Intel Xeon 6975P-C).", "r²SCAN rough single points on the proposed forms in our DFT code, 9 runs (280 to 282 atoms): 44 to 139 s each on 16 vCPUs (AMD EPYC, AMD EPYC 9755, Intel Xeon).", "relaxations with a learned potential, and not DFT, 12 runs (280 to 282 atoms): 6 to 19 s each on one shared H100.", "HSE06 relaxation in our DFT code, 4 runs (280 atoms): 175 to 605 s each on 16 vCPUs (AMD EPYC).", "HSE06 single point with a search for lower states in our DFT code, 6 runs (280 atoms): 29 to 34 s each on one H200.", "HSE06 relaxation in our DFT code (280 atoms): 17 s on one H200.", "HSE06 relaxation in our DFT code, 4 runs (280 to 282 atoms): 18 to 34 s each on one H100.", "HISS single point with a search for lower states in our DFT code, 4 runs (280 to 282 atoms): 48 to 79 s each on one H100.", "HISS single point with a search for lower states in our DFT code, 5 runs (280 atoms): 44 to 52 s each on one H200.", "TASK single point with a search for lower states in our DFT code, 6 runs (280 atoms): 90 to 256 s each on 16 vCPUs (AMD EPYC).", "r²SCAN relaxation in our DFT code, 4 runs (282 atoms): 14 to 19 s each on one H100.", "r²SCAN single point with a search for lower states in our DFT code, 3 runs (282 atoms): 18 to 25 s each on one H100.", "HSE06 single point with a search for lower states in our DFT code, 3 runs (282 atoms): 32 to 46 s each on one H100.", "TASK single point with a search for lower states in our DFT code, 3 runs (282 atoms): 12 to 22 s each on one H100.", "r²SCAN displacements of hydrogen in our DFT code (282 atoms): 426 s on 16 vCPUs (Intel Xeon)."]}